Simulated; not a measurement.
{"formula": "Cu2CoF6", "space_group": "Cc", "property": "phonon spectrum", "method": {"name": "harmonic phonons by finite displacements in r²SCAN+U", "program": "The DFT code for the forces and phonopy 4.13 for the interpolation, with our own scripts for the force constants and sums", "known_error": "In our tests of r²SCAN on magnetic insulators, mostly with a U, the highest optical frequency at Γ, without any longitudinal shift, was typically 1% from the measured one and at worst 35% (17 crystals), and the entropy, which lacks the spins' part, up to 22% too low (4)."}, "notes": ["The force constants are from frozen waves at 6 distinct wavevectors, on a superlattice that is at least 10 Å across.", "The LO–TO splitting is from Born charges and ε∞ found by perturbation theory with PBEsol+U, on the crystal as relaxed in PBEsol+U, with a U of 3.32 eV on Co and 7 eV on Cu, so the longitudinal modes and the highest frequency are less sure than the rest.", "The optical frequencies at Γ are without the shift of the longitudinal modes.", "The sums over the modes are given whether or not the crystal survives to each temperature, and leave out anharmonicity, thermal expansion and the spins' part.", "An instability between the calculated wavevectors could be missed, as could a weak one to a uniform strain.", "The Debye temperature is that of a Debye spectrum with the same mean frequency, and can lie far from the usual one, which rests on the sound waves.", "The dispersion's lines are in the reciprocal axes of the conventional cell, and run from Γ up to the wave that doubles the primitive cell. A point with * is interpolated, which is least sure for the lowest branches, and can make a real mode imaginary. At ζ = 0 the longitudinal modes have their shift for that direction.", "Wavevectors q are in the reciprocal axes of the conventional cell. After ≡ comes the shortest equivalent one.", "The remaining notes are on the crystal's structure and ground state.", "r²SCAN+U can choose the wrong magnetic order, or give one to a crystal that really has none.", "With a U, an order of the d orbitals can distort a crystal far more than it really does."], "caution": "Some of these results are doubtful; see the notes after them.", "values": {"has_imaginary_modes": null, "highest_frequency_cm-1": 612, "optical_frequencies_at_gamma_cm-1": [67, 79, 99, 100, 109, 110, 115, 115, 118, 128, 140, 142, 147, 150, 155, 163, 169, 183, 193, 199, 203, 208, 228, 241, 247, 249, 255, 270, 285, 307, 314, 316, 324, 326, 336, 353, 358, 381, 386, 406, 412, 442, 454, 466, 466, 480, 481, 542, 546, 551, 573], "highest_longitudinal_frequency_at_gamma_cm-1": 612, "frequencies_at_zone_boundary_cm-1": {"q = (1, 0, 0) ≡ (0, 1, 0)": [18, 63, 72, 77, 81, 91, 99, 101, 106, 118, 125, 129, 132, 139, 142, 154, 159, 163, 167, 174, 185, 195, 197, 207, 210, 220, 226, 233, 235, 242, 259, 287, 300, 314, 317, 328, 341, 347, 354, 357, 381, 387, 409, 414, 461, 462, 467, 475, 478, 506, 536, 544, 555, 602], "q = (1/2, 1/2, 0)": [33, 43, 59, 73, 86, 90, 99, 111, 112, 116, 120, 129, 139, 140, 143, 144, 154, 155, 157, 171, 188, 191, 195, 202, 208, 211, 230, 237, 249, 258, 266, 289, 301, 307, 315, 325, 336, 343, 354, 372, 382, 390, 426, 429, 437, 459, 469, 471, 484, 488, 539, 543, 579, 584], "q = (1/2, 1/2, 1/2)": [58, 65, 69, 72, 78, 83, 92, 105, 113, 118, 125, 133, 135, 146, 151, 156, 160, 172, 174, 177, 183, 193, 202, 203, 204, 215, 225, 229, 245, 265, 287, 293, 300, 313, 317, 320, 341, 345, 360, 375, 385, 388, 409, 412, 447, 455, 469, 473, 475, 482, 542, 545, 565, 568], "q = (1, 0, 1/2)": [68, 68, 78, 78, 92, 92, 105, 105, 123, 123, 132, 132, 142, 142, 148, 148, 152, 152, 174, 174, 188, 188, 200, 200, 214, 214, 221, 221, 253, 253, 280, 280, 304, 304, 324, 324, 341, 341, 362, 362, 390, 390, 432, 432, 442, 442, 473, 473, 478, 478, 540, 540, 572, 572], "q = (0, 0, 1/2)": [71, 71, 74, 74, 84, 84, 96, 96, 110, 110, 113, 113, 144, 144, 152, 152, 155, 155, 169, 169, 189, 189, 200, 200, 225, 225, 232, 232, 264, 264, 295, 295, 298, 298, 318, 318, 341, 341, 355, 355, 391, 391, 432, 432, 453, 453, 467, 467, 473, 473, 544, 544, 561, 561]}, "dispersion_cm-1": {"(ζ, 0, 0)": {"ζ = 0": [0, 0, 0, 67, 79, 99, 100, 109, 110, 115, 115, 118, 128, 140, 144, 147, 150, 158, 163, 169, 185, 193, 199, 203, 208, 228, 241, 247, 249, 255, 270, 287, 307, 314, 316, 326, 329, 336, 353, 358, 384, 386, 406, 441, 454, 465, 466, 480, 480, 508, 542, 551, 551, 573], "ζ = 1/2*": [26, 59, 60, 74, 87, 99, 102, 104, 110, 111, 120, 124, 135, 138, 139, 153, 156, 156, 158, 172, 178, 192, 192, 206, 211, 218, 232, 242, 245, 250, 265, 291, 295, 308, 312, 330, 342, 344, 358, 362, 382, 389, 426, 430, 436, 463, 469, 471, 484, 509, 540, 542, 553, 589], "ζ = 1": [18, 63, 72, 77, 81, 91, 99, 101, 106, 118, 125, 129, 132, 139, 142, 154, 159, 163, 167, 174, 185, 195, 197, 207, 210, 220, 226, 233, 235, 242, 259, 287, 300, 314, 317, 328, 341, 347, 354, 357, 381, 387, 409, 414, 461, 462, 467, 475, 478, 506, 536, 544, 555, 602]}, "(0, ζ, 0)": {"ζ = 0": [0, 0, 0, 67, 79, 99, 100, 109, 110, 115, 116, 120, 128, 140, 142, 149, 150, 155, 163, 169, 183, 193, 199, 203, 208, 228, 241, 249, 254, 267, 270, 285, 307, 315, 318, 324, 328, 343, 354, 358, 381, 397, 408, 412, 442, 461, 466, 466, 480, 481, 542, 546, 573, 612], "ζ = 1/2*": [28, 37, 51, 70, 91, 92, 97, 105, 110, 111, 118, 122, 130, 135, 146, 149, 151, 161, 171, 177, 186, 192, 198, 202, 209, 226, 231, 240, 244, 257, 266, 287, 307, 310, 319, 328, 335, 340, 355, 356, 385, 390, 408, 412, 448, 464, 466, 473, 480, 491, 538, 546, 567, 606], "ζ = 1": [18, 63, 72, 77, 81, 91, 99, 101, 106, 118, 125, 129, 132, 139, 142, 154, 159, 163, 167, 174, 185, 195, 197, 207, 210, 220, 226, 233, 235, 242, 259, 287, 300, 314, 317, 328, 341, 347, 354, 357, 381, 387, 409, 414, 461, 462, 467, 475, 478, 506, 536, 544, 555, 602]}, "(0, 0, ζ)": {"ζ = 0": [0, 0, 0, 68, 79, 99, 100, 109, 110, 115, 115, 118, 128, 140, 147, 148, 154, 163, 169, 170, 193, 199, 203, 208, 213, 231, 241, 247, 249, 255, 272, 288, 307, 314, 316, 326, 336, 337, 353, 358, 381, 386, 406, 440, 454, 465, 465, 472, 480, 482, 542, 549, 551, 573], "ζ = 1/4*": [37, 42, 65, 80, 80, 94, 96, 97, 108, 113, 115, 122, 132, 134, 144, 153, 161, 163, 166, 181, 190, 194, 200, 208, 215, 225, 229, 239, 259, 260, 280, 298, 303, 308, 314, 323, 339, 341, 353, 356, 382, 395, 413, 439, 448, 465, 467, 469, 476, 478, 543, 546, 554, 570], "ζ = 1/2": [71, 71, 74, 74, 84, 84, 96, 96, 110, 110, 113, 113, 144, 144, 152, 152, 155, 155, 169, 169, 189, 189, 200, 200, 225, 225, 232, 232, 264, 264, 295, 295, 298, 298, 318, 318, 341, 341, 355, 355, 391, 391, 432, 432, 453, 453, 467, 467, 473, 473, 544, 544, 561, 561]}}, "density_of_states": {"bin_width_cm-1": 40, "percent_of_modes": [1, 6, 12, 13, 11, 9, 5, 8, 8, 5, 4, 9, 2, 4, 3, 0]}, "mean_frequency_cm-1": 266, "mean_frequency_by_element_cm-1": {"Cu": 207, "Co": 211, "F": 295}, "debye_temperature_of_the_mean_frequency_K": 511, "widest_gap_cm-1": 22, "branch_groups": [{"branches": 50, "range_cm-1": [0, 514], "kinetic_energy_percent": {"F": 65, "Cu": 23, "Co": 12}}, {"branches": 4, "range_cm-1": [536, 612], "kinetic_energy_percent": {"F": 81, "Cu": 17}}], "zero_point_energy_meV_per_atom": 49.5, "vibrational_free_energy_meV_per_atom": {"50 K": 49, "100 K": 47, "200 K": 34, "298 K": 12, "600 K": -95, "1000 K": -295}, "vibrational_entropy_J_per_K_mol_atoms": {"50 K": 2.2, "100 K": 7.4, "200 K": 17.5, "298 K": 25.4, "600 K": 41.4, "1000 K": 53.8}, "isochoric_heat_capacity_J_per_K_mol_atoms": {"50 K": 4.6, "100 K": 10.8, "200 K": 18.1, "298 K": 21.2, "600 K": 23.9, "1000 K": 24.5}, "isochoric_specific_heat_at_298_K_J_per_g_K": 0.637, "mean_on_site_force_constant_N_per_m": {"Cu": 239, "Co": 196, "F": 122}, "rms_displacement_along_one_axis_at_298_K_Å": null, "rms_displacement_along_one_axis_at_0_K_Å": null, "rms_displacement_by_axis_at_298_K_Å": null}, "structure": {"cell": {"a": 8.844, "b": 10.19, "c": 5.039, "beta": 110.95}, "sites": [["Cu", "4a", 0, 0.0965, 0], ["Cu", "4a", 0.2231, 0.403, 0.7698], ["Co", "4a", 0.361, 0.0962, 0.6315], ["F", "4a", 0.0007, 0.2759, 0.0346], ["F", "4a", 0.0005, 0.4415, 0.5499], ["F", "4a", 0.2226, 0.0568, 0.2189], ["F", "4a", 0.2238, 0.2234, 0.7384], ["F", "4a", 0.2652, 0.4113, 0.3125], ["F", "4a", 0.4581, 0.4112, 0.9563]], "relaxed_in": "r²SCAN+U (U = 2.3 eV on Co)", "starting_structure": "a calculated one from the Alexandria database"}, "ground_state": {"method": "r²SCAN+U", "program": "dft", "energy_above_hull_meV_per_atom": 85, "magnetic_order": "antiferromagnetic"}, "notes_on_the_results": {"notes": ["The zone's boundary is listed only where a wave doubles the cell. The softest mode there has 59% of its kinetic energy on Cu and 40% on F, and moves the atoms mostly along c. F moves furthest.", "A mode at Γ or on the zone's boundary is too soft, beside the calculation's noise, to be sure of its frequency or that it's real, so the displacements are unsettled and may be far off, and the sums at 50 to 200 K are less sure than the rest.", "The forces are those of its calculated antiferromagnetic order at 0 K.", "Its d or f orbitals are ordered, and how its modes split depends on which of their states the search found.", "The remaining notes are on the crystal's structure and ground state.", "The crystal's structure is within 0.1 Å of space group C2/c.", "The crystal's relaxation began in space group C2/c with 18 atoms in the primitive cell, and didn't keep that symmetry.", "The crystal has moments on Cu, which has no U, and in our tests on such compounds the gap in r²SCAN+U was typically a third of HSE06's."]}, "run_times": {"this_property": ["r²SCAN+U single point, 244 runs (spin-polarised): from 23 s (18 atoms, 128 k-points) to 7.8 min (36 atoms, 64 k-points) on 16 vCPUs, summing to 9.2 h.", "PBEsol+U single point, 6 runs (18 atoms, spin-polarised): from 44 s (36 k-points, light settings) to 86 s (45 k-points) on 4 vCPUs (Intel Xeon), summing to 5.8 min.", "PBEsol+U search for the lowest filling of the orbitals, 3 runs (18 atoms, 12 k-points, spin-polarised, light settings): 55 s to 2.0 min each on 4 vCPUs (Intel Xeon), summing to 4.7 min.", "PBEsol+U relaxation, 3 runs (18 atoms, spin-polarised): from 14 s (45 k-points, 2 steps) to 61 s (200 k-points, 2 steps) on 16 vCPUs (Intel Xeon), summing to 2.1 min.", "PBEsol+U single point with band energies, 2 runs (18 atoms, 200 k-points, spin-polarised): 54 s (bands at 7 k-points) and 2.2 min (bands at 186 k-points) on 16 vCPUs (Intel Xeon).", "PBEsol+U DFPT permittivity and Born charges with their ground state (18 atoms, 84 k-points, 128-point k-mesh for the field's response in a reduced basis, spin-polarised): 9.4 min on 16 vCPUs (Intel Xeon).", "phonopy, phonon spectrum and thermal properties from given force constants (18 atoms): 6 s on 4 vCPUs (AMD EPYC).", "phonopy, phonon density of states from given force constants (18 atoms): 4 s on 4 vCPUs (AMD EPYC).", "phonopy, phonon dispersion from given force constants (18 atoms): 2 s on 4 vCPUs (AMD EPYC).", "Together these used 152 vCPU-hours."]}}